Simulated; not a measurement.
{"formula": "SrBi2Nb2O9", "space_group": "Cmc2_1", "property": "relaxed structure and ground state", "method": {"name": "PBE0", "program": "dft", "in_general": "The crystal is relaxed with density functional theory in a plane-wave PAW code, using PBE0, a hybrid functional with a quarter of exact exchange, with spin. DFT starts from a learned potential's guess (PET-MAD or PET-OMat) where that lies near the starting structure, and from the starting structure too where the guess goes far. A few collinear magnetic orders are tried wherever a moment survives, and the relaxation keeps the starting symmetry unless such an order lowers it. All this is at 0 K, for perfectly ordered crystals, without zero-point energy, spin–orbit coupling, a Hubbard U or long-range dispersion forces. Here r²SCAN relaxes each crystal first and searches its magnetic orders. PBE0 then relaxes it again on a coarser k-mesh, and its energy is corrected to the usual mesh by the change that r²SCAN shows between the two. In HSE06, where we tested it, that leaves an error of about 2 meV per atom in an insulator, and up to 20 in a metal. Where both functionals give a crystal no moments and a gap of over 0.15 eV, and r²SCAN shows that the coarser mesh displaces its structure, that is corrected in the same way.", "caveats": ["Spin–orbit coupling, which is left out, may narrow this gap. In our tests on 266 insulators with bismuth, pooled over methods from PBE and r²SCAN to hybrids and G₀W₀, it took 0.45 eV off the gap in the median, and up to 1.7."]}, "values": {"volume_Å3_per_atom": 13.95, "density_g_per_cm3": 7.1, "formation_energy_eV_per_atom": -2.344, "band_gap_eV": 4.52, "least_direct_gap_eV": 4.52, "magnetic_order": "none"}, "structure": {"cell": {"a": 25.065, "b": 5.564, "c": 5.603}, "sites": [["Sr", "4a", 0, 0.2509, 0], ["Bi", "8b", 0.1999, 0.2179, 0.094], ["Nb", "8b", 0.0826, 0.25, 0.499], ["O", "4a", 0, 0.2955, 0.4628], ["O", "8b", 0.067, 0.0162, 0.7344], ["O", "8b", 0.0835, 0.4812, 0.2034], ["O", "8b", 0.1551, 0.184, 0.461], ["O", "8b", 0.251, 0.474, 0.2897]], "relaxed_in": "PBE0", "starting_structure": "a calculated one from the Materials Project", "before_relaxation": {"space_group": "Cmc2_1", "cell": {"a": 25.405, "b": 5.648, "c": 5.688}, "sites": [["Sr", "4a", 0, 0.2484, 0], ["Bi", "8b", 0.2003, 0.2138, 0.0822], ["Nb", "8b", 0.0827, 0.2513, 0.4919], ["O", "4a", 0, 0.3065, 0.4506], ["O", "8b", 0.0653, 0.0242, 0.7326], ["O", "8b", 0.0863, 0.471, 0.1856], ["O", "8b", 0.1551, 0.1689, 0.4544], ["O", "8b", 0.2493, 0.4784, 0.291]]}}, "notes_on_the_results": {"notes": ["Relaxed SrBi₂Nb₂O₉: space group Cmc2_1, 28 atoms in the primitive cell, 13.95 Å³ per atom, 7.10 g/cm³", "Neighbours: Sr has 12 O at 2.53 to 3.06 Å [SrO₁₂ cuboctahedron]. Bi has 6 O at 2.13 to 2.74 Å. Nb has 6 O at 1.87 to 2.13 Å [NbO₆ octahedron, uneven bonds, angles 81 to 102°]. O1 has 2 Nb at 2.09 Å (162° apart) and 4 Sr (2 at 2.53 to 2.60 and 2 at 3.02 to 3.05 Å). O2 has 2 Nb at 1.89 and 2.13 Å (158° apart) and 2 Sr at 2.60 Å. O3 has 2 Nb at 1.88 and 2.10 Å (165° apart) and 2 Sr at 2.71 and 3.06 Å. O4 has 1 Nb at 1.87 Å and 2 Bi at 2.35 and 2.61 Å. O5 has 4 Bi (3 at 2.13 to 2.36 and 1 at 2.74 Å). The shortest Sr–Nb distance is 3.46 Å, Bi–Bi 3.70 Å, Bi–Nb 3.72 Å, Sr–Sr 3.94 Å and Nb–Nb 3.95 Å.", "Formation energy: −2.344 eV per atom, from fcc Sr (space group Fm-3m), rhombohedral Bi (space group R-3m), bcc Nb (space group Im-3m) and O₂ molecules.", "Magnetism: no moments.", "r²SCAN had relaxed the crystal to 13.90 Å³ per atom.", "Band gap (PBE0): 4.52 eV, direct, at the zone-boundary point k = (1, 0, 0). The valence bands are as high at Γ, to within 0.01 eV. Spin–orbit coupling, which is left out, may narrow this gap. In our tests on 266 insulators with bismuth, pooled over methods from PBE and r²SCAN to hybrids and G₀W₀, it took 0.45 eV off the gap in the median, and up to 1.7. On this structure r²SCAN's gap is 2.95 eV, and direct. Here k is in the reciprocal axes of the conventional cell."]}, "run_times": {"this_calculation": ["The learned potential PET-MAD, first guess at the structure, which DFT may not use (28 atoms): 14 s on 4 vCPUs (AMD EPYC).", "r²SCAN single point, 2 runs (28 atoms): 13 s (20 k-points) and 30 s (36 k-points, spin-polarised) on 4 vCPUs (AMD EPYC).", "r²SCAN single point, 2 runs (28 atoms, 100 k-points): 17 to 50 s each on 16 vCPUs (Intel Xeon).", "r²SCAN relaxation (28 atoms, 36 k-points, 8 steps): 29 s on 16 vCPUs (AMD EPYC).", "PBE0 relaxation (28 atoms, 20 k-points, 10 steps): 4.4 min on 16 vCPUs (Intel Xeon).", "r²SCAN single point with band energies (28 atoms, 36 k-points, bands at 43 k-points): 14 s on 16 vCPUs (AMD EPYC).", "r²SCAN single point with band energies (28 atoms, 36 k-points, bands at 10 k-points): 22 s on 4 vCPUs (AMD EPYC).", "PBE0 single point (28 atoms, 36 k-points): 38 s on 16 vCPUs (AMD EPYC).", "PBE0 single point with band energies (28 atoms, 36 k-points, bands at 1 k-point): 95 s on 16 vCPUs (Intel Xeon).", "Together these used 2.3 vCPU-hours."]}}